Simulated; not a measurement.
{"formula": "Y2O3", "space_group": "Pnma", "property": "point defect", "of": {"defect": "interstitial H"}, "method": {"name": "r²SCAN supercell at one k-point, searched from several starting structures in PBEsol, corrected for its size, and set against HSE06's band edges", "program": "VASP 6.6.1, with our DFT code for the band edges and the permittivity, and pydefect 0.10.1 for the correction", "known_error": "Hydrogen's levels were 0.07 eV from measured ones on average in eight semiconductors, though in wide gaps it came out deep where a shallow state is also seen; formation energies were 0.5 eV off for Schottky and Frenkel pairs, nearly all in halides, and a like calculation of neutral oxygen vacancies was 0.8 eV off."}, "notes": ["Charges from +1 to −1 were calculated, in a supercell of 120 atoms whose images lie 11.6 Å apart. There, at one mean-value k-point, away from Γ, VASP relaxed twelve defect structures with PBEsol, and then, with r²SCAN, the best at each charge that the defect held. A relaxation stops, often at its first step in the second functional, once it is predicted to gain under 4 meV more in the first or 8 meV in the second, and that gain is counted. One that runs out of steps may have up to 50 meV left. The size correction (after Kumagai and Oba) uses a static permittivity of 20 to 31 by axis.", "Only its likeliest places were calculated, so a lower one may have been missed. Only the nearest neighbours are listed, so longer bonds may be left out. HSE06 often makes so wide a gap too narrow, by a few tenths of an eV or, in the widest, by over 2 eV, so levels may lie further from one edge or both than is given, and one just inside the true gap may be missed. The edges' error also passes into the formation energies of charged states, and of those with a shallow or localised carrier.", "The remaining notes are on the crystal's structure and ground state.", "The gap in r²SCAN is typically 20 to 30% too narrow, by our tests."], "caution": "The crystal's structure or ground state is in some doubt; see the notes after the results.", "structure": {"cell": {"a": 5.975, "b": 3.315, "c": 12.926}, "sites": [["Y", "4c", 0.1822, 0.25, 0.198], ["Y", "4c", 0.2594, 0.25, 0.9492], ["O", "4c", 0.0255, 0.25, 0.3916], ["O", "4c", 0.1287, 0.25, 0.7806], ["O", "4c", 0.3614, 0.25, 0.5631]], "relaxed_in": "r²SCAN", "starting_structure": "a calculated one from the Materials Cloud three-dimensional crystals database, as copied in the data set Massive Atomic Diversity"}, "values": {"host_band_gap_eV": 4.28, "stable_charges": [1, -1], "transition_levels": [{"charges": "+1/-1", "above_valence_band_eV": 3.28, "below_conduction_band_eV": 1.0}], "formation_energy_with_fermi_level_at_valence_band_top_eV": {"+1": -1.73, "-1": 4.83}, "formation_energy_with_fermi_level_in_mid_gap_eV": 0.41, "growth_for_these_energies": {"favours_the_defect": "most", "chemical_potentials_from_elements_at_0_K_eV": {"H": -0.71}, "in_equilibrium_with": ["H₂ gas at 1000 K and 1 bar"]}}, "ground_state": {"method": "r²SCAN", "program": "our DFT code", "energy_above_hull_meV_per_atom": 101, "magnetic_order": "none"}, "notes_on_the_results": {"notes": ["Aligned by the mean electrostatic potential, HSE06's valence-band top lies 0.76 eV below r²SCAN's, and its conduction-band bottom 0.21 eV above r²SCAN's, whose gap is 3.30 eV with the supercell's settings. Unless it is said below, a deep level stays put while those edges move, so its depth changes by that edge's shift.", "The level (+1/−1) takes more than one electron at once (negative U), and there the charge 0 lies 0.98 eV higher by a hydrogen-like estimate.", "At a charge of +1, it has 1 O at 0.98 Å. At a charge of −1, it has 4 Y at 2.01 to 2.38 Å and 3 O at 2.23 to 2.32 Å.", "H₂ is taken as no richer than at 1000 K and 1 bar, and all else is at 0 K. Steam and hydrogen's other gaseous compounds are counted only as solids at 0 K, so in a crystal that hydrogen reduces easily the true formation energy is higher. With the Fermi level less than 1.73 eV above the valence-band top its energy is below zero, so it would form until it had pushed the Fermi level back.", "The remaining notes are on the crystal's structure and ground state.", "The crystal lies 101 meV per atom above another structure of this formula, a measured one (COD 1513300) in space group Ia-3."]}, "run_times": {"this_property": ["Our DFT code, r²SCAN single point (20 atoms, 36 k-points): 11 s on 4 vCPUs (AMD EPYC).", "Our DFT code, HSE06 single point with band energies (20 atoms, 24 k-points, bands at 2 k-points): 54 s on 16 vCPUs (AMD EPYC).", "Our DFT code, r²SCAN single point with band energies (20 atoms, 135 k-points, bands at 4 k-points): 18 s on 4 vCPUs (AMD EPYC).", "Our DFT code, r²SCAN DFPT Γ-point phonons, permittivity and Born charges with their ground state (20 atoms, 36 k-points, further k-points of its own for the field's response): 48 s on 16 vCPUs (AMD EPYC).", "pydefect, finite-size charge corrections, 14 runs: 2 to 3 s each on 4 vCPUs (AMD EPYC), summing to 32 s.", "Its runs, timed or not, include those on the perfect crystal, and any on an element, but not those behind its hull of competing phases."]}}